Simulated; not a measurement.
{"formula": "Y6In2O", "space_group": "Fm-3m", "property": "electric field gradients and quadrupole couplings", "method": {"name": "r²SCAN", "program": "dft", "known_error": "In our tests on 74 crystals, none a known magnet or with a U, 83 quadrupole couplings lay typically 10% from the measured ones, but small ones can be far off, and in four salts with nearly degenerate d orbitals Fe's Mössbauer splittings were mostly 1.6 to 3 times too large."}, "notes": ["The gradients are for atoms at rest. Vzz is the tensor's principal value of largest size.", "Spin–orbit coupling is left out, which can move the gradients at and beside In. In our tests it moved some heavy elements' by next to nothing, and Bi's in Bi₂Se₃ by over half.", "The gradients are those of the magnetic state, whose order, uneven filling of the orbitals or slight distortion can give a site a gradient or an asymmetry that the structure's symmetry forbids. Where it makes a site's atoms differ, the largest is given."], "caution": "The crystal's structure or ground state is in some doubt; see the notes after the results.", "values": {"sites": {"Y": {"Vzz_1e21_V_per_m2": -5.25, "asymmetry": 0.0, "Vzz_axis": "along ⟨100⟩ (towards a neighbouring O)"}, "In": {"Vzz_1e21_V_per_m2": 0.0}, "O": {"Vzz_1e21_V_per_m2": 0.0}}}, "structure": {"cell": {"a": 9.701}, "sites": [["Y", "24e", 0.2492, 0, 0], ["In", "8c", 0.25, 0.25, 0.25], ["O", "4a", 0, 0, 0]], "relaxed_in": "r²SCAN", "starting_structure": "a calculated one from the Alexandria database"}, "ground_state": {"method": "r²SCAN", "program": "dft", "energy_above_hull_meV_per_atom": 57, "magnetic_order": "ferromagnetic", "kind_of_order_is_decided_in_this_method": false}, "notes_on_the_results": {"notes": ["Among the atoms of Y, Vzz lies along 3 different directions.", "The remaining notes are on the crystal's structure and ground state.", "The magnetic order is undecided, since the lowest states are too close to rank with confidence. DFT often gives a metal weak moments that the real one lacks, so this one's may not be real."]}, "run_times": {"this_property": ["r²SCAN single point with electric field gradients, 2 runs (9 atoms, spin-polarised): 19 s (1,024 k-points) and 22 s (12×12×12 k-mesh) on 16 vCPUs (AMD EPYC)."]}}